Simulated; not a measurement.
{"formula": "CaMgAuAl", "space_group": "Cmc2_1", "property": "Bader charges", "method": {"name": "r²SCAN, with Bader's analysis of the density", "program": "our DFT code", "known_error": "In our tests on over 100 crystals, our DFT code's and VASP's mean charges of an element differed by 0.01 e in the median, and by about 0.3 e at most, in perchlorates, where our DFT code's match a calculation with all the electrons."}, "notes": ["A Bader charge is not an oxidation state: in a salt it's usually smaller, and in an alloy it also counts how the atoms share the space.", "Our own script averages the atoms' charges, and gives any maximum of the density on a bond between two like atoms of a non-metal or metalloid to those atoms.", "Electrons between the atoms, as in an electride, count as an atom's unless the density has a maximum there.", "The values leave out spin–orbit coupling."], "values": {"mean_charges_e": {"Ca": 1.36, "Mg": 1.36, "Au": -3.01, "Al": 0.29}, "mean_basin_volumes_Å3": {"Ca": 14.9, "Mg": 8.9, "Au": 40.7, "Al": 22.8}}, "structure": {"cell": {"a": 4.398, "b": 10.447, "c": 7.601}, "sites": [["Ca", "4a", 0, 0.0632, 0], ["Mg", "4a", 0, 0.3539, 0.1845], ["Au", "4a", 0, 0.2208, 0.4891], ["Al", "4a", 0, 0.3424, 0.7961]], "relaxed_in": "r²SCAN", "starting_structure": "a calculated one from the Open Quantum Materials Database"}, "ground_state": {"method": "r²SCAN", "program": "our DFT code", "energy_above_hull_meV_per_atom": 12, "magnetic_order": "none"}, "run_times": {"this_property": ["Our DFT code, r²SCAN single point with Bader charges (8 atoms, 540 k-points): 33 s on 4 vCPUs (AMD EPYC)."]}}